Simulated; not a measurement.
{"formula": "Y2ZnS4", "space_group": "Pnma", "property": "band gap under pressure", "method": {"name": "r²SCAN, from cells of slightly less and more volume with the shape and atoms relaxed, at 0 K", "program": "dft", "known_error": "In our tests of r²SCAN on nine mostly stiff crystals without moments, the gap's dE/d ln V was on average 1.0 eV from the measured one and its dE/dP 7 meV per GPa, though a soft crystal's error per GPa can be many times that."}, "notes": ["The remaining notes are on the crystal's structure and ground state.", "The gap in r²SCAN is typically 20 to 30% too narrow, by our tests."], "caution": "The crystal's structure or ground state is in some doubt; see the notes after the results.", "values": {"gap_slope_with_pressure_meV_per_GPa": -19.3, "gap_slope_with_log_volume_eV": 1.35, "least_direct_gap_slope_with_log_volume_eV": 1.35, "hydrostatic_bulk_modulus_GPa": 70.2}, "structure": {"cell": {"a": 13.518, "b": 7.892, "c": 6.306}, "sites": [["Y", "4a", 0, 0, 0], ["Y", "4c", 0.2336, 0.25, 0.4947], ["Zn", "4c", 0.4081, 0.25, 0.912], ["S", "4c", 0.0687, 0.25, 0.7414], ["S", "4c", 0.4096, 0.25, 0.2738], ["S", "8d", 0.1679, 0.5158, 0.2463]], "relaxed_in": "r²SCAN", "starting_structure": "a calculated one from the Materials Project"}, "ground_state": {"method": "r²SCAN", "program": "dft", "energy_above_hull_meV_per_atom": 17, "band_gap_eV": 2.77, "magnetic_order": "none"}, "notes_on_the_results": {"notes": ["With 2% less and more volume (steps of 0.02 in ln V), and the shape and atoms relaxed, the pressure changes by +1.46 and −1.35 GPa, which is a bulk modulus of 70.2 GPa. Each 1% of volume changes a by 0.39%, b by 0.34% and c by 0.27%.", "The r²SCAN gap changes by −28 meV when squeezed and by +26 meV when stretched, so dE/d ln V is 1.35 eV and dE/dP is −19.3 meV per GPa.", "The gap stays direct, so the least direct gap has nearly the same slope.", "The remaining notes are on the crystal's structure and ground state.", "Learned potentials relaxed some other structures of this formula and put them higher, and DFT didn't calculate them, so one may still be lower."]}, "run_times": {"this_property": ["r²SCAN relaxation in a fixed cell, 6 runs (28 atoms, 72 k-points): from 17 s (2 steps) to 31 s (4 steps) on 16 vCPUs (AMD EPYC), summing to 2.6 min.", "r²SCAN single point with band energies, 3 runs (28 atoms, 18 k-points, bands at 33 k-points): 13 to 20 s each on 16 vCPUs (AMD EPYC), summing to 49 s.", "Together these used 54 vCPU-minutes."]}}